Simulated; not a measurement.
{"formula": "Ca2Ni6SiP", "space_group": "R-3m", "property": "electric field gradients and quadrupole couplings", "method": {"name": "r²SCAN", "program": "our DFT code", "known_error": "In our tests on 74 crystals, 83 quadrupole couplings of various elements lay typically 10% from the measured ones, and within 25% four times in five, though small ones can be far off."}, "notes": ["The gradients are for atoms at rest. Vzz is the tensor's principal value of largest size. A coupling is the size of eQVzz/h, for the isotope's tabulated quadrupole moment Q (Stone, IAEA, INDC(NDS)-0833, 2021).", "The gradient at Ni is less sure than the known error says. In our repeats of gradients over 0.3 × 10²¹ V/m² that passed our other checks, our DFT code's and VASP's sizes differed by over a quarter at 17 of 48 sites of Ni and 12 of 44 of Ir, against 4% of all others."], "caution": "Some of these results are doubtful; see the notes after them.", "structure": {"cell": {"a": 5.917, "c": 15.097}, "sites": [["Ca", "6c", 0, 0, 0.2914], ["Ni", "18h", 0.1346, 0.8654, 0.1193], ["Si", "3a", 0, 0, 0], ["P", "3b", 0, 0, 0.5]], "relaxed_in": "r²SCAN", "starting_structure": "a calculated one from the Alexandria database"}, "values": {"sites": {"Ca": {"Vzz_1e21_V_per_m2": -1.81, "asymmetry": 0.0, "Vzz_axis": "along c (towards a neighbouring P)", "isotope": "43Ca", "quadrupole_coupling_size_MHz": 1.78, "highest_NQR_line_MHz": 0.382}, "Ni": {"Vzz_1e21_V_per_m2": -2.13, "asymmetry": 0.97, "isotope": "61Ni", "quadrupole_coupling_size_MHz": 8.36, "highest_NQR_line_MHz": 4.79}, "Si": {"Vzz_1e21_V_per_m2": -5.53, "asymmetry": 0.0}, "P": {"Vzz_1e21_V_per_m2": 3.03, "asymmetry": 0.0}}}, "ground_state": {"method": "r²SCAN", "program": "our DFT code", "energy_above_hull_meV_per_atom": 90, "magnetic_order": "none"}, "notes_on_the_results": {"notes": ["At Ni, Si and P, a coarser mesh of k-points may change the gradient by up to a quarter, or by 0.04 × 10²¹ V/m² where it is small.", "Where the asymmetry is near 1, Vzz's sign and axis say little."]}, "run_times": {"this_property": ["Our DFT code, r²SCAN single point with electric field gradients, 2 runs (10 atoms): 19 s (14×14×14 k-mesh) and 20 s (11×11×11 k-mesh) on 16 vCPUs."]}}